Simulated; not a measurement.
{"material": "VRh₃ on N-terminated diamond(001)", "family": "contacts to diamond", "design": {"semiconductor": "diamond", "face": "(001)", "contact": "VRh3", "termination": "N"}, "name": "VRh₃ on N-terminated diamond(001)", "semiconductor": "diamond", "semiconductor_face": "(001)", "contact": "VRh3", "contact_structure": "relaxed from COD 1523066", "contact_space_group": "Pm-3m", "spin": "none, so any magnetic order is left out", "terminating_element": "N", "segregated_element": null, "method": "Periodic cells of alternating semiconductor and contact, each with two interfaces and its own orientation of the contact, which takes the strain. The learned potential PET-MAD chose each cell's endings and arrangement. Our DFT code then relaxed all but the semiconductor's middle in r²SCAN (PAW, 480 eV). A barrier joins r²SCAN's Fermi level to the bulk's HSE06 band edges through the electrostatic potential in that middle, with spin–orbit coupling in the valence edge. It and the interface energy are means of the cell's two interfaces. The interface energy is against the bulk semiconductor and the strained contact, whose strain energy is the learned potential's, at the chemical potentials given, which are in the middle of any range that is left free, and against the pure element for any added atoms. That with no reservoir has each cell at the potentials that favour it least, of those that the two crystals allow. A relaxation has settled once its forces are under 0.12 eV/Å and the next step promises under 0.03 eV, or once they are under 0.35 eV/Å and two steps have gained under 0.03 eV.", "check_against_measurements": {"summary": "This method failed its comparison with measurements on such contacts. Against published hole barriers of 38 contacts on bare or terminated diamond, it was 0.62 eV off (root mean square), and 0.31 eV too high on average. The difference between two contacts or terminations was 0.66 eV off, which ties with the 0.67 eV of predicting none. Compounds and interface energies are unchecked. That comparison came before terminated faces were made to keep their order, and a rerun of most of those cases was no better. The calculated gap is 5.30 eV, against a measured 5.47 (as quoted by Baumann and Nemanich, Journal of Applied Physics 83, 2072, 1998). So these values are this method's, and aren't known to be a real contact's.", "properties": {}}, "notes": ["every interface is clean and at 0 K; the search lets the outer 3 to 4 Å of each crystal mix, which for a reactive metal can take up most or all of the contact, as that may be only 11 Å thick", "the search is short and can miss the lowest arrangement, and the barriers have no image lowering or band bending", "the k-mesh is shifted to leave out the zone's centre, so states at a band's very edge aren't sampled; a negative barrier means that the Fermi level lies in the band, and its size is rough", "VASP supplied the band edges' small steps from the k-mesh to the true extrema, and the spin–orbit shift", "each face has one terminating atom for each of its outer atoms, and the search favoured arrangements that keep that layer on it under the contact"], "electron_barrier_eV": 2.7, "hole_barrier_eV": 2.59, "hse06_band_gap_eV": 5.3, "interface_energy_J_per_m2": 2.84, "interface_energy_with_no_reservoir_J_per_m2": 3.17, "values_are": "means over the cells", "cells_without_a_result": 0, "barrier_standard_error_eV": 0.12, "barrier_standard_error_is": "from the 0.17 eV by which such a contact's cells usually scatter", "chemical_potentials_against_the_elements_eV": {"C": 0.0, "V": -0.83, "Rh": -0.28}, "cells": [{"contact_face": "(100)", "contact_strains_percent": [0.1, 0.1], "area_angstrom2": 57.1, "formula": "C153N18Rh40V16", "electron_barrier_eV": 2.74, "hole_barrier_eV": 2.56, "interface_energy_J_per_m2": 3.61, "k_mesh": [4, 4, 1], "largest_force_eV_per_angstrom": 0.176, "relaxation_settled": true, "thickest_mixed_layer_angstrom": 0.0, "contact_atoms": 56, "contact_atoms_over_3.6_angstrom_from_the_semiconductors": 40, "structure_from_the_learned_potential": {"lattice_angstrom": [[7.553, 0.0, 0.0], [0.0, 7.553, 0.0], [2.998, 2.995, 30.767]], "species": ["Rh", "Rh", "Rh", "Rh", "Rh", "Rh", "Rh", "Rh", "V", "Rh", "Rh", "V", "V", "Rh", "Rh", "V", "N", "N", "N", "N", "N", "N", "N", "N", "N", "C", "C", "C", "C", "C", "C", "C", "C", "C", "C", "C", "C", "C", "C", "C", "C", "C", "C", "C", "C", "C", "C", "C", "C", "C", "C", "C", "C", "C", "C", "C", "C", "C", "C", "C", "C", "C", "C", "C", "C", "C", "C", "C", "C", "C", "C", "C", "C", "C", "C", "C", "C", "C", "C", "C", "C", "C", "C", "C", "C", "C", "C", "C", "C", "C", "C", "C", "C", "C", "C", "C", "C", "C", "C", "C", "C", "C", "C", "C", "C", "C", "C", "C", "C", "C", "C", "C", "C", "C", "C", "C", "C", "C", "C", "C", "C", "C", "C", "C", "C", "C", "C", "C", "C", "C", "C", "C", "C", "C", "C", "C", "C", "C", "C", "C", "C", "C", "C", "C", "C", "C", "C", "C", "C", "C", "C", "C", "C", "C", "C", "C", "C", "C", "C", "C", "C", "C", "C", "C", "C", "C", "C", "C", "C", "C", "C", "C", "C", "C", "C", "C", "C", "C", "N", "N", "N", "N", "N", "N", "N", "N", "N", "V", "Rh", "Rh", "V", "V", "Rh", "Rh", "V", "Rh", "Rh", "Rh", "Rh", "Rh", "Rh", "Rh", "Rh", "V", "V", "V", "V", "Rh", "Rh", "Rh", "Rh", "Rh", "Rh", "Rh", "Rh", "Rh", "Rh", "Rh", "Rh", "V", "V", "V", "V", "Rh", "Rh", "Rh", "Rh"], "cartesian_positions_angstrom": [[0.852, 5.532, -11.804], [6.546, 7.469, -11.812], [4.679, 1.832, -11.759], [0.808, 1.84, -11.743], [4.641, 5.556, -11.629], [2.709, 7.472, -11.634], [6.518, 3.718, -11.279], [2.753, 3.643, -11.122], [0.969, 3.767, -9.671], [6.44, 1.443, -9.577], [6.208, 6.137, -9.544], [1.399, 1.239, -9.518], [3.704, 6.264, -9.506], [3.649, 1.353, -9.479], [1.427, 6.27, -9.469], [5.217, 3.767, -9.244], [6.315, -0.0, -8.029], [1.257, 2.536, -8.009], [1.233, 4.968, -7.98], [3.788, 7.552, -7.969], [3.809, 5.044, -7.964], [1.269, 0.015, -7.949], [3.831, 2.582, -7.925], [6.257, 2.56, -7.931], [6.248, 4.992, -7.931], [7.559, 7.54, -7.144], [5.044, 0.015, -7.15], [2.532, 2.551, -7.138], [7.548, 2.534, -7.137], [2.521, 5.008, -7.135], [7.534, 5.013, -7.125], [2.524, 0.01, -7.11], [5.024, 5.053, -7.082], [5.034, 2.503, -7.069], [7.544, 6.286, -6.237], [-0.002, 1.257, -6.245], [2.526, 6.29, -6.239], [2.529, 1.274, -6.234], [5.041, 6.311, -6.222], [7.554, 3.774, -6.223], [2.516, 3.775, -6.225], [5.045, 1.249, -6.217], [5.03, 3.781, -6.191], [1.264, 6.286, -5.349], [6.294, 6.294, -5.333], [1.261, 1.263, -5.35], [1.257, 3.774, -5.337], [3.781, 6.295, -5.338], [3.783, 1.254, -5.333], [6.296, 1.263, -5.339], [6.294, 3.772, -5.333], [3.775, 3.776, -5.328], [1.258, 7.551, -4.456], [1.259, 2.515, -4.451], [1.257, 5.034, -4.453], [3.776, 7.548, -4.446], [6.296, 5.03, -4.446], [6.297, 7.557, -4.45], [6.297, 2.518, -4.444], [3.774, 2.517, -4.447], [3.774, 5.036, -4.446], [0.0, 0.0, -3.561], [0.0, 2.518, -3.561], [0.0, 5.036, -3.561], [2.518, 0.0, -3.561], [2.518, 2.518, -3.561], [2.518, 5.036, -3.561], [5.036, 0.0, -3.561], [5.036, 2.518, -3.561], [5.036, 5.036, -3.561], [0.0, 1.259, -2.67], [0.0, 3.777, -2.67], [0.0, 6.294, -2.67], [2.518, 1.259, -2.67], [2.518, 3.777, -2.67], [2.518, 6.294, -2.67], [5.036, 1.259, -2.67], [5.036, 3.777, -2.67], [5.036, 6.294, -2.67], [1.259, 6.294, -1.78], [1.259, 1.259, -1.78], [1.259, 3.777, -1.78], [3.777, 6.294, -1.78], [3.777, 1.259, -1.78], [3.777, 3.777, -1.78], [6.294, 6.294, -1.78], [6.294, 1.259, -1.78], [6.294, 3.777, -1.78], [1.259, 7.553, -0.89], [1.259, 2.518, -0.89], [1.259, 5.036, -0.89], [3.777, 7.553, -0.89], [3.777, 2.518, -0.89], [3.777, 5.036, -0.89], [6.294, 7.553, -0.89], [6.294, 2.518, -0.89], [6.294, 5.036, -0.89], [2.518, 5.036, 0.0], [2.518, 0.0, 0.0], [2.518, 2.518, 0.0], [5.036, 5.036, 0.0], [5.036, 0.0, 0.0], [5.036, 2.518, 0.0], [7.553, 5.036, 0.0], [7.553, 0.0, 0.0], [7.553, 2.518, 0.0], [2.518, 6.294, 0.89], [2.518, 1.259, 0.89], [2.518, 3.777, 0.89], [5.036, 6.294, 0.89], [5.036, 1.259, 0.89], [5.036, 3.777, 0.89], [7.553, 6.294, 0.89], [7.553, 1.259, 0.89], [7.553, 3.777, 0.89], [3.777, 3.777, 1.78], [3.777, 6.294, 1.78], [3.777, 1.259, 1.78], [6.294, 3.777, 1.78], [6.294, 6.294, 1.78], [6.294, 1.259, 1.78], [1.259, 3.777, 1.78], [1.259, 6.294, 1.78], [1.259, 1.259, 1.78], [3.777, 5.036, 2.67], [3.777, 7.553, 2.67], [3.777, 2.518, 2.67], [6.294, 5.036, 2.67], [6.294, 7.553, 2.67], [6.294, 2.518, 2.67], [1.259, 5.036, 2.67], [1.259, 7.553, 2.67], [1.259, 2.518, 2.67], [5.036, 2.518, 3.561], [5.036, 5.036, 3.561], [5.036, 0.0, 3.561], [7.553, 2.518, 3.561], [7.553, 5.036, 3.561], [7.553, 0.0, 3.561], [2.518, 2.518, 3.561], [2.518, 5.036, 3.561], [2.518, 0.0, 3.561], [2.514, 1.258, 4.448], [2.514, 3.776, 4.445], [5.037, 3.781, 4.444], [5.038, 1.254, 4.446], [-0.002, 1.254, 4.448], [7.549, 3.782, 4.449], [5.039, 6.296, 4.454], [2.516, 6.297, 4.453], [7.54, 6.292, 4.462], [3.775, 3.78, 5.323], [3.776, 1.258, 5.322], [6.297, 1.253, 5.339], [1.255, 3.786, 5.339], [1.254, 1.257, 5.338], [6.293, 3.779, 5.341], [1.257, 6.299, 5.344], [3.777, 6.299, 5.335], [6.284, 6.299, 5.362], [3.772, 2.522, 6.185], [1.249, 2.52, 6.213], [6.305, 2.511, 6.216], [3.775, 0.002, 6.221], [3.766, 5.04, 6.22], [6.28, 5.03, 6.243], [1.26, 5.04, 6.234], [6.292, 0.012, 6.251], [1.265, 0.011, 6.239], [5.051, 2.52, 7.066], [2.503, 2.53, 7.076], [7.548, 5.023, 7.11], [2.535, 0.019, 7.126], [5.013, 0.008, 7.133], [2.54, 5.026, 7.135], [4.993, 5.019, 7.135], [7.548, 2.502, 7.145], [0.01, -0.011, 7.143], [4.978, 3.72, 7.924], [5.002, 1.298, 7.931], [2.563, 1.308, 7.931], [7.54, 6.278, 7.947], [2.506, 3.739, 7.964], [0.006, 3.759, 7.968], [2.582, 6.315, 7.982], [5.016, 6.297, 8.008], [7.556, 1.234, 8.029], [3.79, 2.335, 9.249], [1.28, 6.124, 9.472], [6.202, 3.899, 9.478], [1.292, 3.846, 9.507], [6.312, 6.149, 9.515], [1.417, 1.343, 9.543], [6.119, 1.109, 9.574], [3.784, 6.575, 9.669], [3.905, 4.786, 11.112], [3.829, 1.025, 11.274], [0.075, 4.838, 11.636], [1.99, 2.903, 11.632], [5.704, 6.736, 11.74], [5.717, 2.866, 11.754], [0.08, 0.997, 11.809], [2.019, 6.692, 11.806], [3.856, 6.639, 13.495], [3.872, 2.92, 13.533], [0.083, 6.671, 13.481], [0.094, 2.908, 13.429], [5.634, 1.023, 13.527], [5.705, 4.8, 13.47], [2.09, 1.067, 13.499], [2.016, 4.738, 13.472], [5.748, 6.675, 15.399], [5.748, 2.908, 15.401], [1.977, 6.682, 15.325], [1.972, 2.905, 15.429], [3.86, 1.01, 15.441], [3.868, 4.794, 15.369], [0.084, 1.018, 15.337], [0.081, 4.792, 15.365], [3.906, 6.688, 17.271], [3.875, 2.906, 17.28], [0.073, 6.674, 17.229], [0.087, 2.895, 17.332], [5.801, 0.973, 17.296], [5.74, 4.834, 17.295], [1.921, 0.897, 17.267], [1.963, 4.906, 17.238]]}, "structure_relaxed_in_r2scan": {"lattice_angstrom": [[7.553, 0.0, 0.0], [0.0, 7.553, 0.0], [2.975, 2.981, 30.817]], "species": ["Rh", "Rh", "Rh", "Rh", "Rh", "Rh", "Rh", "Rh", "V", "Rh", "Rh", "V", "V", "Rh", "Rh", "V", "N", "N", "N", "N", "N", "N", "N", "N", "N", "C", "C", "C", "C", "C", "C", "C", "C", "C", "C", "C", "C", "C", "C", "C", "C", "C", "C", "C", "C", "C", "C", "C", "C", "C", "C", "C", "C", "C", "C", "C", "C", "C", "C", "C", "C", "C", "C", "C", "C", "C", "C", "C", "C", "C", "C", "C", "C", "C", "C", "C", "C", "C", "C", "C", "C", "C", "C", "C", "C", "C", "C", "C", "C", "C", "C", "C", "C", "C", "C", "C", "C", "C", "C", "C", "C", "C", "C", "C", "C", "C", "C", "C", "C", "C", "C", "C", "C", "C", "C", "C", "C", "C", "C", "C", "C", "C", "C", "C", "C", "C", "C", "C", "C", "C", "C", "C", "C", "C", "C", "C", "C", "C", "C", "C", "C", "C", "C", "C", "C", "C", "C", "C", "C", "C", "C", "C", "C", "C", "C", "C", "C", "C", "C", "C", "C", "C", "C", "C", "C", "C", "C", "C", "C", "C", "C", "C", "C", "C", "C", "C", "C", "C", "N", "N", "N", "N", "N", "N", "N", "N", "N", "V", "Rh", "Rh", "V", "V", "Rh", "Rh", "V", "Rh", "Rh", "Rh", "Rh", "Rh", "Rh", "Rh", "Rh", "V", "V", "V", "V", "Rh", "Rh", "Rh", "Rh", "Rh", "Rh", "Rh", "Rh", "Rh", "Rh", "Rh", "Rh", "V", "V", "V", "V", "Rh", "Rh", "Rh", "Rh"], "cartesian_positions_angstrom": [[0.872, 5.526, -11.835], [6.565, 7.461, -11.865], [4.72, 1.823, -11.774], [0.844, 1.836, -11.729], [4.646, 5.551, -11.643], [2.74, 7.473, -11.682], [6.551, 3.731, -11.24], [2.811, 3.638, -11.037], [1.004, 3.77, -9.678], [6.455, 1.367, -9.585], [6.202, 6.195, -9.549], [1.402, 1.23, -9.546], [3.679, 6.294, -9.546], [3.65, 1.343, -9.495], [1.432, 6.264, -9.486], [5.146, 3.759, -9.33], [6.306, -0.0, -8.014], [1.258, 2.526, -8.007], [1.235, 4.966, -7.987], [3.788, 7.548, -7.965], [3.81, 5.036, -7.972], [1.271, 0.012, -7.946], [3.833, 2.579, -7.932], [6.254, 2.549, -7.948], [6.232, 4.986, -7.953], [7.556, 7.544, -7.141], [5.04, 0.008, -7.136], [2.536, 2.543, -7.142], [7.543, 2.527, -7.142], [2.529, 5.005, -7.148], [7.528, 5.011, -7.139], [2.525, 0.001, -7.11], [5.018, 5.05, -7.09], [5.035, 2.503, -7.079], [7.544, 6.286, -6.247], [-0.001, 1.256, -6.248], [2.52, 6.284, -6.243], [2.526, 1.265, -6.238], [5.038, 6.303, -6.222], [7.55, 3.771, -6.235], [2.52, 3.774, -6.232], [5.041, 1.25, -6.218], [5.034, 3.777, -6.196], [1.257, 6.286, -5.354], [6.295, 6.298, -5.339], [1.26, 1.262, -5.352], [1.258, 3.777, -5.347], [3.776, 6.295, -5.341], [3.777, 1.256, -5.335], [6.299, 1.254, -5.342], [6.298, 3.775, -5.331], [3.773, 3.776, -5.33], [1.258, 7.551, -4.458], [1.258, 2.519, -4.454], [1.258, 5.032, -4.453], [3.771, 7.55, -4.448], [6.297, 5.035, -4.448], [6.3, 7.554, -4.448], [6.297, 2.513, -4.447], [3.776, 2.516, -4.445], [3.776, 5.036, -4.446], [0.0, 0.0, -3.561], [0.0, 2.518, -3.561], [0.0, 5.036, -3.561], [2.518, 0.0, -3.561], [2.518, 2.518, -3.561], [2.518, 5.036, -3.561], [5.036, 0.0, -3.561], [5.036, 2.518, -3.561], [5.036, 5.036, -3.561], [0.0, 1.259, -2.67], [0.0, 3.777, -2.67], [0.0, 6.294, -2.67], [2.518, 1.259, -2.67], [2.518, 3.777, -2.67], [2.518, 6.294, -2.67], [5.036, 1.259, -2.67], [5.036, 3.777, -2.67], [5.036, 6.294, -2.67], [1.259, 6.294, -1.78], [1.259, 1.259, -1.78], [1.259, 3.777, -1.78], [3.777, 6.294, -1.78], [3.777, 1.259, -1.78], [3.777, 3.777, -1.78], [6.294, 6.294, -1.78], [6.294, 1.259, -1.78], [6.294, 3.777, -1.78], [1.259, 7.553, -0.89], [1.259, 2.518, -0.89], [1.259, 5.036, -0.89], [3.777, 7.553, -0.89], [3.777, 2.518, -0.89], [3.777, 5.036, -0.89], [6.294, 7.553, -0.89], [6.294, 2.518, -0.89], [6.294, 5.036, -0.89], [2.518, 5.036, 0.0], [2.518, 0.0, 0.0], [2.518, 2.518, 0.0], [5.036, 5.036, 0.0], [5.036, 0.0, 0.0], [5.036, 2.518, 0.0], [7.553, 5.036, 0.0], [7.553, 0.0, 0.0], [7.553, 2.518, 0.0], [2.518, 6.294, 0.89], [2.518, 1.259, 0.89], [2.518, 3.777, 0.89], [5.036, 6.294, 0.89], [5.036, 1.259, 0.89], [5.036, 3.777, 0.89], [7.553, 6.294, 0.89], [7.553, 1.259, 0.89], [7.553, 3.777, 0.89], [3.777, 3.777, 1.78], [3.777, 6.294, 1.78], [3.777, 1.259, 1.78], [6.294, 3.777, 1.78], [6.294, 6.294, 1.78], [6.294, 1.259, 1.78], [1.259, 3.777, 1.78], [1.259, 6.294, 1.78], [1.259, 1.259, 1.78], [3.777, 5.036, 2.67], [3.777, 7.553, 2.67], [3.777, 2.518, 2.67], [6.294, 5.036, 2.67], [6.294, 7.553, 2.67], [6.294, 2.518, 2.67], [1.259, 5.036, 2.67], [1.259, 7.553, 2.67], [1.259, 2.518, 2.67], [5.036, 2.518, 3.561], [5.036, 5.036, 3.561], [5.036, 0.0, 3.561], [7.553, 2.518, 3.561], [7.553, 5.036, 3.561], [7.553, 0.0, 3.561], [2.518, 2.518, 3.561], [2.518, 5.036, 3.561], [2.518, 0.0, 3.561], [2.515, 1.256, 4.448], [2.517, 3.778, 4.447], [5.034, 3.777, 4.446], [5.039, 1.256, 4.448], [-0.002, 1.254, 4.449], [7.554, 3.782, 4.448], [5.037, 6.295, 4.454], [2.52, 6.295, 4.455], [7.55, 6.295, 4.458], [3.776, 3.777, 5.332], [3.777, 1.257, 5.33], [6.298, 1.257, 5.343], [1.257, 3.779, 5.341], [1.254, 1.255, 5.342], [6.295, 3.776, 5.334], [1.263, 6.296, 5.351], [3.778, 6.296, 5.345], [6.29, 6.29, 5.357], [3.772, 2.518, 6.199], [1.248, 2.516, 6.221], [6.301, 2.515, 6.218], [3.779, 0.004, 6.232], [3.776, 5.034, 6.23], [6.286, 5.024, 6.241], [1.27, 5.034, 6.242], [6.292, 0.002, 6.248], [1.267, 0.006, 6.25], [5.048, 2.518, 7.08], [2.499, 2.537, 7.091], [7.552, 5.029, 7.109], [2.543, 0.025, 7.141], [5.022, 0.01, 7.142], [2.547, 5.023, 7.148], [5.006, 5.018, 7.141], [7.544, 2.514, 7.135], [0.007, -0.004, 7.14], [4.971, 3.722, 7.932], [5.0, 1.299, 7.948], [2.565, 1.323, 7.953], [7.539, 6.282, 7.947], [2.515, 3.745, 7.973], [0.002, 3.766, 7.965], [2.586, 6.318, 7.987], [5.024, 6.296, 8.008], [7.552, 1.248, 8.013], [3.792, 2.411, 9.33], [1.288, 6.121, 9.486], [6.207, 3.903, 9.495], [1.256, 3.874, 9.546], [6.321, 6.152, 9.546], [1.356, 1.351, 9.55], [6.183, 1.099, 9.585], [3.781, 6.552, 9.678], [3.913, 4.746, 11.037], [3.82, 1.005, 11.24], [0.078, 4.816, 11.682], [2.0, 2.91, 11.643], [5.715, 6.713, 11.729], [5.728, 2.837, 11.775], [0.089, 0.992, 11.866], [2.024, 6.685, 11.835], [3.842, 6.639, 13.521], [3.88, 2.922, 13.552], [0.084, 6.67, 13.518], [0.091, 2.907, 13.454], [5.62, 0.997, 13.543], [5.703, 4.788, 13.482], [2.106, 1.065, 13.525], [1.996, 4.72, 13.51], [5.754, 6.666, 15.435], [5.739, 2.903, 15.42], [1.987, 6.67, 15.347], [1.984, 2.89, 15.483], [3.863, 0.992, 15.47], [3.867, 4.778, 15.382], [0.09, 0.995, 15.334], [0.076, 4.794, 15.397], [3.893, 6.69, 17.297], [3.862, 2.895, 17.299], [0.057, 6.652, 17.266], [0.072, 2.888, 17.363], [5.812, 0.984, 17.307], [5.744, 4.83, 17.335], [1.914, 0.873, 17.293], [1.981, 4.912, 17.274]]}}, {"contact_face": "(100)", "contact_strains_percent": [-5.7, -5.7], "area_angstrom2": 25.4, "formula": "C80N8Rh20V8", "electron_barrier_eV": 2.67, "hole_barrier_eV": 2.63, "interface_energy_J_per_m2": 2.06, "k_mesh": [6, 6, 1], "largest_force_eV_per_angstrom": 0.245, "relaxation_settled": true, "thickest_mixed_layer_angstrom": 0.0, "contact_atoms": 28, "contact_atoms_over_3.6_angstrom_from_the_semiconductors": 20, "structure_from_the_learned_potential": {"lattice_angstrom": [[5.035, 0.0, 0.0], [0.0, 5.035, 0.0], [1.244, 0.003, 33.632]], "species": ["Rh", "Rh", "Rh", "Rh", "V", "V", "Rh", "Rh", "N", "N", "N", "N", "C", "C", "C", "C", "C", "C", "C", "C", "C", "C", "C", "C", "C", "C", "C", "C", "C", "C", "C", "C", "C", "C", "C", "C", "C", "C", "C", "C", "C", "C", "C", "C", "C", "C", "C", "C", "C", "C", "C", "C", "C", "C", "C", "C", "C", "C", "C", "C", "C", "C", "C", "C", "C", "C", "C", "C", "C", "C", "C", "C", "C", "C", "C", "C", "C", "C", "C", "C", "C", "C", "C", "C", "C", "C", "C", "C", "C", "C", "C", "C", "N", "N", "N", "N", "Rh", "Rh", "V", "V", "Rh", "Rh", "Rh", "Rh", "Rh", "Rh", "V", "V", "Rh", "Rh", "Rh", "Rh", "Rh", "Rh", "V", "V"], "cartesian_positions_angstrom": [[2.524, -0.003, -11.532], [2.523, 2.514, -11.53], [5.041, 2.514, -11.532], [0.006, 5.03, -11.53], [3.784, 1.255, -9.586], [1.266, 3.773, -9.584], [3.779, 3.774, -9.522], [1.261, 1.256, -9.527], [3.783, 2.479, -7.97], [3.784, 0.032, -7.974], [1.261, 5.008, -7.972], [1.258, 2.539, -7.978], [5.039, 0.002, -7.121], [2.525, 5.037, -7.127], [5.042, 2.52, -7.122], [2.516, 2.514, -7.131], [2.523, 3.77, -6.235], [2.518, 1.259, -6.231], [5.042, 3.778, -6.233], [5.035, 1.263, -6.232], [3.778, 1.261, -5.344], [1.266, 3.774, -5.339], [1.256, 1.26, -5.346], [3.784, 3.774, -5.345], [3.771, 2.516, -4.449], [3.777, 0.002, -4.456], [1.264, 2.515, -4.448], [1.258, 0.002, -4.449], [2.518, 2.518, -3.561], [2.518, 0.0, -3.561], [0.0, 2.518, -3.561], [0.0, 0.0, -3.561], [2.518, 3.777, -2.67], [2.518, 1.259, -2.67], [0.0, 3.777, -2.67], [0.0, 1.259, -2.67], [3.777, 1.259, -1.78], [3.777, 3.777, -1.78], [1.259, 1.259, -1.78], [1.259, 3.777, -1.78], [3.777, 2.518, -0.89], [3.777, 5.036, -0.89], [1.259, 2.518, -0.89], [1.259, 5.036, -0.89], [0.0, 0.0, 0.0], [0.0, 2.518, 0.0], [2.518, 0.0, 0.0], [2.518, 2.518, 0.0], [0.0, 1.259, 0.89], [0.0, 3.777, 0.89], [2.518, 1.259, 0.89], [2.518, 3.777, 0.89], [1.259, 3.777, 1.78], [1.259, 1.259, 1.78], [3.777, 3.777, 1.78], [3.777, 1.259, 1.78], [1.259, 0.0, 2.67], [1.259, 2.518, 2.67], [3.777, 0.0, 2.67], [3.777, 2.518, 2.67], [2.518, 2.518, 3.561], [2.518, 0.0, 3.561], [5.036, 2.518, 3.561], [5.036, 0.0, 3.561], [2.514, 3.784, 4.448], [-0.01, 1.261, 4.449], [2.511, 1.252, 4.45], [5.031, 3.774, 4.449], [3.769, 1.256, 5.336], [1.255, 3.777, 5.336], [3.772, 3.776, 5.335], [1.252, 1.258, 5.337], [3.765, -0.001, 6.225], [3.764, 2.518, 6.224], [1.25, 2.518, 6.223], [1.242, 5.033, 6.227], [2.506, 5.035, 7.117], [5.024, 2.515, 7.115], [-0.014, 0.003, 7.111], [2.507, 2.516, 7.119], [-0.015, 3.778, 8.005], [2.502, 1.262, 8.001], [-0.014, 1.256, 8.002], [2.504, 3.772, 8.004], [3.765, 3.775, 8.892], [1.244, 1.257, 8.89], [1.248, 3.774, 8.891], [3.76, 1.261, 8.887], [3.76, 2.513, 9.784], [1.244, 2.519, 9.788], [3.756, 5.034, 9.786], [1.245, 0.002, 9.784], [2.504, 2.542, 10.629], [2.499, 5.008, 10.631], [-0.015, 0.03, 10.624], [-0.018, 2.49, 10.627], [2.504, 1.258, 12.178], [-0.013, 3.776, 12.176], [2.506, 3.775, 12.236], [-0.012, 1.258, 12.235], [1.248, 5.033, 14.181], [1.246, 2.516, 14.182], [3.764, 2.516, 14.182], [3.765, -0.001, 14.182], [-0.011, 3.776, 16.154], [2.506, 1.259, 16.154], [2.508, 3.778, 16.18], [-0.01, 1.26, 16.18], [3.765, 5.034, 18.142], [1.248, 2.517, 18.142], [3.767, 2.516, 18.142], [1.248, 5.034, 18.143], [-0.011, 3.776, 20.13], [2.507, 1.258, 20.13], [2.509, 3.778, 20.104], [-0.009, 1.26, 20.104]]}, "structure_relaxed_in_r2scan": {"lattice_angstrom": [[5.035, 0.0, 0.0], [0.0, 5.035, 0.0], [1.265, -0.004, 33.739]], "species": ["Rh", "Rh", "Rh", "Rh", "V", "V", "Rh", "Rh", "N", "N", "N", "N", "C", "C", "C", "C", "C", "C", "C", "C", "C", "C", "C", "C", "C", "C", "C", "C", "C", "C", "C", "C", "C", "C", "C", "C", "C", "C", "C", "C", "C", "C", "C", "C", "C", "C", "C", "C", "C", "C", "C", "C", "C", "C", "C", "C", "C", "C", "C", "C", "C", "C", "C", "C", "C", "C", "C", "C", "C", "C", "C", "C", "C", "C", "C", "C", "C", "C", "C", "C", "C", "C", "C", "C", "C", "C", "C", "C", "C", "C", "C", "C", "N", "N", "N", "N", "Rh", "Rh", "V", "V", "Rh", "Rh", "Rh", "Rh", "Rh", "Rh", "V", "V", "Rh", "Rh", "Rh", "Rh", "Rh", "Rh", "V", "V"], "cartesian_positions_angstrom": [[2.515, 0.003, -11.558], [2.515, 2.521, -11.558], [5.033, 2.521, -11.558], [-0.003, 5.039, -11.558], [3.774, 1.262, -9.604], [1.256, 3.78, -9.605], [3.774, 3.78, -9.539], [1.257, 1.262, -9.539], [3.772, 2.497, -7.965], [3.772, 0.028, -7.966], [1.257, 5.013, -7.965], [1.259, 2.547, -7.966], [5.032, 0.001, -7.126], [2.515, 5.032, -7.122], [5.034, 2.516, -7.126], [2.515, 2.521, -7.12], [2.516, 3.777, -6.224], [2.512, 1.258, -6.234], [5.03, 3.777, -6.235], [5.034, 1.259, -6.231], [3.772, 1.26, -5.342], [1.252, 3.779, -5.341], [1.257, 1.256, -5.341], [3.777, 3.775, -5.34], [3.775, 2.517, -4.449], [3.777, 0.0, -4.452], [1.26, 2.517, -4.453], [1.259, 0.001, -4.448], [2.518, 2.518, -3.561], [2.518, 0.0, -3.561], [0.0, 2.518, -3.561], [0.0, 0.0, -3.561], [2.518, 3.777, -2.67], [2.518, 1.259, -2.67], [0.0, 3.777, -2.67], [0.0, 1.259, -2.67], [3.777, 1.259, -1.78], [3.777, 3.777, -1.78], [1.259, 1.259, -1.78], [1.259, 3.777, -1.78], [3.777, 2.518, -0.89], [3.777, 5.036, -0.89], [1.259, 2.518, -0.89], [1.259, 5.036, -0.89], [0.0, 0.0, 0.0], [0.0, 2.518, 0.0], [2.518, 0.0, 0.0], [2.518, 2.518, 0.0], [0.0, 1.259, 0.89], [0.0, 3.777, 0.89], [2.518, 1.259, 0.89], [2.518, 3.777, 0.89], [1.259, 3.777, 1.78], [1.259, 1.259, 1.78], [3.777, 3.777, 1.78], [3.777, 1.259, 1.78], [1.259, 0.0, 2.67], [1.259, 2.518, 2.67], [3.777, 0.0, 2.67], [3.777, 2.518, 2.67], [2.518, 2.518, 3.561], [2.518, 0.0, 3.561], [5.036, 2.518, 3.561], [5.036, 0.0, 3.561], [2.519, 3.778, 4.451], [-0.001, 1.259, 4.45], [2.521, 1.258, 4.451], [5.035, 3.776, 4.45], [3.778, 1.261, 5.342], [1.259, 3.777, 5.337], [3.777, 3.777, 5.339], [1.259, 1.26, 5.335], [3.782, -0.0, 6.229], [3.783, 2.52, 6.231], [1.268, 2.518, 6.227], [1.266, 5.037, 6.226], [2.523, 5.036, 7.121], [5.044, 2.517, 7.121], [0.007, 0.002, 7.119], [2.524, 2.519, 7.122], [0.006, 3.779, 8.009], [2.526, 1.26, 8.01], [0.007, 1.258, 8.014], [2.526, 3.778, 8.011], [3.786, 3.776, 8.901], [1.27, 1.259, 8.9], [1.263, 3.777, 8.898], [3.782, 1.26, 8.902], [3.781, 2.518, 9.795], [1.265, 2.518, 9.792], [3.78, 5.036, 9.794], [1.265, 0.0, 9.792], [2.522, 2.542, 10.633], [2.522, 5.011, 10.633], [0.006, 0.025, 10.63], [0.006, 2.492, 10.631], [2.522, 1.259, 12.206], [0.004, 3.776, 12.205], [2.522, 3.776, 12.271], [0.004, 1.259, 12.27], [1.263, 5.035, 14.223], [1.263, 2.518, 14.223], [3.781, 2.518, 14.223], [3.781, -0.0, 14.223], [0.004, 3.776, 16.209], [2.522, 1.259, 16.209], [2.522, 3.777, 16.228], [0.004, 1.259, 16.229], [3.781, 5.035, 18.202], [1.263, 2.518, 18.202], [3.78, 2.518, 18.202], [1.263, 5.035, 18.202], [0.004, 3.776, 20.195], [2.522, 1.259, 20.195], [2.522, 3.776, 20.174], [0.004, 1.259, 20.173]]}}], "notes_on_the_results": {"notes": ["the search could add or remove atoms at the chemical potentials given, as if from a reservoir, and the interface energy includes what that gained; had the two crystals been their only source, with pure elements left over, the same cells would give 3.17 J/m², or less if those elements reacted in turn"]}, "run_times": ["structure search with the learned potential PET-MAD, 4 runs (116 to 227 atoms): 1,048 to 2,104 s each on 16 vCPUs (AMD EPYC).", "r²SCAN relaxation in our DFT code, 2 runs (116 to 227 atoms): 247 to 1,157 s each on 16 vCPUs (AMD EPYC, Intel Xeon).", "r²SCAN single point in our DFT code, 2 runs (116 to 227 atoms): 393 to 1,936 s each on 16 vCPUs (AMD EPYC, Intel Xeon)."]}